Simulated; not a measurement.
{"formula": "La5Ge3", "space_group": "P6_3/mcm", "property": "an error bar on a formation energy", "method": {"name": "BEEF-vdW's ensemble, starting from the crystal as relaxed in r²SCAN", "program": "VASP 6.6.1", "settings": {"compare": "elements"}, "run_in": "BEEF-vdW", "as_run": ["Energies in BEEF-vdW, by VASP. Each spread is one standard deviation over its ensemble of functionals, with the structures and densities held.", "The crystal was relaxed again in BEEF-vdW, from its ground state's magnetic order, and its volume grew by 0.3% and it lost its moments."], "by_quantity": ["formation energy: BEEF-vdW, with its ensemble's spread"], "in_general": "The crystal, its elements and competing phases are relaxed in BEEF-vdW, which has an ensemble of variants (Wellendorff et al., 2012). All variants are GGAs with the same dispersion, so their spread misses shared errors. Of our 124 nonmagnetic compounds, 65% had a measured enthalpy within one spread. BEEF-vdW's formation enthalpies averaged 0.18 eV per atom too shallow for insulators, 0.12 for carbides, nitrides and borides, and about right for intermetallics. VASP gives the energies, their parts, forces and stresses, and ASE makes the ensemble's members from the parts. Our own scripts step the structures to their minima, take differences between phases, and work out the members' spread and shares."}, "notes": ["Energies in BEEF-vdW, by VASP. Each spread is one standard deviation over its ensemble of functionals, with the structures and densities held.", "It wasn't set against any competing phase.", "All the ensemble's functionals are GGAs, so its spread leaves out what a U or exact exchange would do to d or f electrons with moments. Our 124 test compounds had no moments."], "values": {"formation_energy_in_BEEF-vdW_in_eV_per_atom": -0.692, "spread_of_the_formation_energy_over_BEEF-vdW's_ensemble_in_eV_per_atom": 0.115}, "structure": {"cell": {"a": 9.028, "c": 6.955}, "sites": [["La", "4d", "1/3", "2/3", 0], ["La", "6g", 0.2502, 0, 0.25], ["Ge", "6g", 0.6091, 0, 0.25]], "relaxed_in": "r²SCAN", "starting_structure": "a calculated one from the Materials Project"}, "notes_on_the_results": {"notes": ["The crystal was relaxed again in BEEF-vdW, from its ground state's magnetic order, and its volume grew by 0.3% and it lost its moments.", "Formation energy: −0.692 eV per atom, with a spread of 0.115, from double hcp La (space group P6_3/mmc) and Ge (space group Fd-3m)."], "on_the_method": {"uncertainty_of_the_calculation": {"formation energy": "0.11 eV per atom"}}}, "run_times": {"this_calculation": ["VASP, BEEF-vdW single point, 4 runs (16 atoms): from 2.0 min (12 k-points, spin-polarised, light settings) to 11 min (150 k-points) on 32 vCPUs (AMD EPYC), summing to 34 min.", "The learned potential PET-OMat, finite-difference Hessian to precondition DFT's relaxation, 2 runs (16 atoms): 8 s each on 4 vCPUs (AMD EPYC).", "VASP, BEEF-vdW relaxation, 2 runs (16 atoms, 80 k-points, spin-polarised): 28 min (4 steps) and 30 min (6 steps) on 32 vCPUs (AMD EPYC).", "VASP, BEEF-vdW single point with its error ensemble (16 atoms, 150 k-points): 12 min on 32 vCPUs (AMD EPYC).", "VASP, BEEF-vdW single point with its error ensemble, 2 runs: 20 s (2 atoms, 13×13×13 k-mesh) and 2.0 min (4 atoms, 980 k-points) on 16 vCPUs (AMD EPYC).", "Together these used 56 vCPU-hours."]}}